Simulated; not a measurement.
{"formula": "V4W4Mo3", "space_group": "C2/m", "property": "surface energy and work function", "of": {"face": "(3 1 1)", "termination": "V4W4Mo3, with V4W4Mo3 at 2.20 Å beneath it as cut"}, "method": {"name": "r²SCAN on a slab", "program": "dft", "known_error": "In our r²SCAN tests, work functions were 0.2 eV too low on average and up to 0.7 (37 faces of 16 crystals), and five elements' mean surface energies within 21% of measurement; compounds' are untested."}, "notes": ["The surface stress is rough: in our test on one face of a metal, it went from 0.8 to 1.9 N/m with the mesh and the thickness.", "The cut breaks 16.1 V–W (2.68 to 3.11 Å), 13.4 V–Mo (2.65 to 3.12 Å), 10.8 W–Mo (2.67 to 3.10 Å), 8.1 W–W (2.68 to 3.10 Å), 6.7 V–V (2.70 to 3.02 Å) and 4.0 Mo–Mo (2.70 Å) bonds per nm², for the two new faces together.", "The slab is bare and stoichiometric. A learned potential (PET-OMat) chose its cut and starting positions, from which r²SCAN relaxed it. A reconstruction may have been missed, and no other thickness was tried.", "The values leave out spin–orbit coupling."], "values": {"surface_energy_J_per_m2": 3.18, "work_function_eV": 4.75, "tensile_surface_stress_averaged_over_directions_N_per_m": 3.9, "outer_atoms_move_out_from_slab_middle_A": {"V": -0.1, "Mo": -0.05, "W": -0.05}}, "structure": {"cell": {"a": 27.811, "b": 4.354, "c": 2.704, "beta": 93.88}, "sites": [["V", "4i", 0.1815, 0, 0.4492], ["V", "4i", 0.4555, 0, 0.6467], ["W", "4i", 0.0906, 0, 0.7306], ["W", "4i", 0.2729, 0, 0.182], ["Mo", "2a", 0, 0, 0], ["Mo", "4i", 0.3641, 0, 0.91]], "relaxed_in": "r²SCAN", "starting_structure": "a calculated one from the Alexandria database", "slab": {"atoms": 55, "thickness_A": 11.0, "surface_cell": {"a": 5.13, "b": 14.51, "gamma": 90.3}}}, "ground_state": {"method": "r²SCAN", "program": "dft", "energy_above_hull_meV_per_atom": 12, "magnetic_order": "none"}, "run_times": {"this_property": ["The learned potential PET-OMat, first guess at the structure, which DFT may not use (11 atoms): 13 s on 4 vCPUs (Intel Xeon).", "The learned potential PET-OMat, screening and relaxations of candidate slabs, 3 runs (at most 112 atoms): from 23 s (1 face) to 3.6 min (19 faces) on 16 vCPUs, summing to 4.5 min.", "r²SCAN relaxation in a fixed cell, 2 runs (55 atoms, cell with vacuum, 6 steps): 2.0 min (24 k-points) and 2.2 min (27 k-points) on 16 vCPUs.", "r²SCAN single point, 3 runs: from 40 s (11 atoms, 1,200 k-points) to 3.2 min (55 atoms, 52 k-points, cell with vacuum) on 16 vCPUs, summing to 5.2 min.", "r²SCAN single point (11 atoms, 1,560 k-points): 5 s on one H100 GPU.", "r²SCAN single point (11 atoms, 1,320 k-points): 70 s on 4 vCPUs (AMD EPYC 9R45).", "r²SCAN relaxation in a fixed cell (55 atoms, 28 k-points, cell with vacuum, 6 steps): 1.8 min on 16 vCPUs (Intel Xeon).", "r²SCAN single point (55 atoms, 40 k-points, cell with vacuum): 65 s on 16 vCPUs (Intel Xeon).", "Together these used 4.6 vCPU-hours and 5 s of an H100.", "These runs were for 3 cuts of its faces together."]}}